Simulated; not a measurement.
{"formula": "Ce(OH)2Cl", "space_group": "P2_1/m", "property": "magnetic ground state among collinear orders", "method": {"name": "r²SCAN+U (U = 1 eV on Ce)", "program": "dft", "known_error": "On oxides and halides of Ce and uranium we have tested it on only two measured magnets, which are too few to give its error."}, "notes": ["The moments are spins alone, and a site's is that within a sphere whose radius is about 0.4 of its atom's shortest bond.", "In our tests on UO₂, CeO₂ and CeF₃, the gap in r²SCAN+U was about 1 to 3 eV too narrow (against the measured gaps in Chen and Kaltsoyannis, J. Phys. Chem. C 126, 11426, 2022; Lukens et al., Chemical Science, 2023; and Itoh et al., Journal of Luminescence, 2009)."], "caution": "Some of these results are doubtful; see the notes after them.", "structure": {"cell": {"a": 6.321, "b": 3.945, "c": 6.857, "beta": 113.14}, "sites": [["Ce", "2e", 0.1909, 0.25, 0.3696], ["O", "2e", 0.0715, 0.25, 0.6659], ["O", "2e", 0.6012, 0.25, 0.4163], ["H", "2e", 0.1926, 0.25, 0.8064], ["H", "2e", 0.6103, 0.25, 0.2789], ["Cl", "2e", 0.7459, 0.25, 0.9435]], "relaxed_in": "r²SCAN+U (U = 1 eV on Ce)", "starting_structure": "a calculated one, made by putting other elements into a structure from the Materials Project or the Crystallography Open Database and relaxing it with the learned potential PET-OMat"}, "values": {"magnetic_order": "ferromagnetic", "kind_of_order_is_decided_in_this_method": false, "net_moment_μB_per_formula_unit": 1.0, "magnetisation_T": 0.15, "site_moments_μB": {"Ce": 0.95}, "list_of_orders": [{"order": "spins opposed in none of the Ce–Ce pairs at 3.94 Å, none at 4.04 Å, none at 4.11 Å and all at 5.08 Å", "energy_meV_per_magnetic_atom": -0.1}, {"order": "spins opposed in none of the Ce–Ce pairs at 3.94 Å, all at 4.04 Å, none at 4.11 Å and none at 5.08 Å", "energy_meV_per_magnetic_atom": -0.1}, {"order": "spins opposed in none of the Ce–Ce pairs at 3.94 Å, all at 4.04 Å, none at 4.11 Å and all at 5.08 Å", "energy_meV_per_magnetic_atom": -0.1}, {"order": "spins opposed in none of the Ce–Ce pairs at 3.94 Å, all at 4.04 Å, all at 4.11 Å and all at 5.08 Å", "energy_meV_per_magnetic_atom": -0.1}, {"order": "parallel spins", "energy_meV_per_magnetic_atom": 0}, {"order": "spins opposed in all of the Ce–Ce pairs at 3.94 Å, half at 4.04 Å, half at 4.11 Å and half at 5.08 Å", "energy_meV_per_magnetic_atom": 0.0}]}, "ground_state": {"method": "r²SCAN+U", "program": "dft", "energy_above_hull_meV_per_atom": 0}, "notes_on_the_results": {"notes": ["By their coarse meshes of k-points, the list's energies can be several meV off.", "The lowest orders that were compared lie within 1 meV per magnetic atom of each other, so in this method the crystal would order only below about 10 K, if at all, unless other pairs of spins couple more strongly.", "The magnetic order is undecided, since the lowest states are too close to rank with confidence. One of them has opposed spins and no net moment, and the values are for another.", "This is the lowest state found from 13 collinear starts. The list's distances and energies, per Ce, are from rougher runs with fewer k-points, on the structure relaxed from parallel spins. The differences below zero are too small for those runs to tell, and the lowest had no final run. The gap depends on the order: in r²SCAN+U and on the same k-points, another state, with opposed spins and no net moment, has a gap that is 0.08 eV wider. The list leaves out further states, from 0.0 up.", "The electrons with a U may settle in several states, and this is the lowest that a search found in this cell. The moment on Ce is the spin alone, without the orbital moment, which opposes the spin and is usually larger. A run that starts from free atoms' orbitals, with high parallel spins, ends instead in another insulating state. That lies 26 meV per atom above the lowest state that a search of the orbitals finds, with both on a starting guess that a learned potential had relaxed and DFT hadn't."]}}